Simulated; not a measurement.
{"formula": "Pb2InNpCl8", "space_group": "P2/m", "property": "refractive index and optical absorption", "method": {"name": "r²SCAN+rVV10 by independent particles, moved to HSE06's gap, without excitons, local fields, phonons or spin–orbit coupling", "program": "dft", "known_error": "In our test on PbTe, whose gap spin–orbit coupling nearly closes, this method falsely made it a solar cell of 28% efficiency."}, "notes": ["In a magnet one shift for all transitions is crude, and those within an ion's own shell, which colour many such crystals, are missing. With Pb and Np, spin–orbit coupling could lower the edge by anything from almost nothing to about 1.2 eV, and no value from this spectrum is corrected for that. If p, d or f levels of Pb and Np form a band edge, spin–orbit coupling mixes them, which can brighten a weak or forbidden transition, though not one that parity forbids, and can shrink the spread between polarisations. r²SCAN+rVV10 misplaces the f levels of Np, so the transitions from or to them are unreliable.", "Spin–orbit coupling, which is left out, splits a partly filled f shell, and may change the gap and this spectrum markedly.", "The onsets share the error of HSE06's gap. We have no test on such magnets, and in our tests on four magnetic dioxides of actinides HSE06 missed the measured gap by 0.3 eV on average.", "Coordinates of k are in the reciprocal axes of the conventional cell.", "The remaining notes are on the crystal's structure and ground state.", "A partly filled 5f shell has several states in r²SCAN, and a calculation can end in one that is up to 0.1 eV per atom above the lowest, with another gap and another ranking of the magnetic orders.", "The ground state's moments on neptunium are the spins alone, without the orbital moments that spin–orbit coupling brings. The real moments on neptunium, and their order, may be quite different, or they may vanish.", "r²SCAN puts the filled 5f levels of neptunium too high and the empty ones too low, so the real gap may be much wider than r²SCAN's, as it was by 1.5 to 2 eV in our tests of three dioxides.", "With spin–orbit coupling a gap in r²SCAN+rVV10 is usually too narrow, so it needn't be nearer the real one than the gap without.", "r²SCAN+rVV10 can choose the wrong magnetic order, or give one to a crystal that really has none."], "caution": "Some of these results are doubtful; see the notes after them.", "structure": {"cell": {"a": 6.75, "b": 8.932, "c": 6.303, "beta": 90.3}, "sites": [["Pb", "2i", 0, 0.2453, 0], ["In", "1g", 0.5, 0, 0.5], ["Np", "1h", 0.5, 0.5, 0.5], ["Cl", "2m", 0.2425, 0, 0.896], ["Cl", "2n", 0.266, 0.5, 0.8607], ["Cl", "4o", 0.2448, 0.2782, 0.3754]], "relaxed_in": "r²SCAN+rVV10", "starting_structure": "a calculated one from the Alexandria database"}, "values": {"refractive_index_at_long_wavelengths": 1.93, "electronic_permittivity": 3.72, "refractive_index_at_589_nm": 1.99, "refractive_index_at_589_nm_by_polarisation": {"at 9° from c": 1.94, "along b": 2.01, "nearly perpendicular to the bc plane": 2.02}, "birefringence_at_long_wavelengths": 0.064, "birefringence_at_589_nm": 0.073, "abbe_number": 20, "onset_of_direct_absorption_at_1_per_μm_eV": 3.22, "onset_above_band_gap_eV": 0.23, "onset_of_direct_absorption_at_10_per_μm_eV": 4.21, "direct_absorption_at_589_nm_per_μm": 0, "efficiency_of_an_ideal_solar_cell_0.5_μm_thick_by_direct_absorption_percent": 2.8}, "ground_state": {"method": "r²SCAN+rVV10", "program": "dft", "energy_above_hull_meV_per_atom": 101, "magnetic_order": "ferromagnetic", "kind_of_order_is_decided_in_this_method": false}, "notes_on_the_results": {"notes": ["Spin–orbit coupling takes much of r²SCAN+rVV10's gap, so this spectrum, which lacks it, may be far from the real one.", "Every transition is moved up by 1.22 eV, which makes the least direct gap 3.02 eV, as in HSE06. The band gap in HSE06 is 2.99 eV, and without phonons nothing is absorbed between the two.", "The transition across r²SCAN+rVV10's least direct gap, at a point near k = (0.33, 0, 0), is weak: its Kane energy 2|p|²/m is 0.02 eV, as a mean over polarisations. The first transition at that point whose mean Kane energy is 1 eV or more lies 2.46 eV higher.", "Some polarisation reaches 1 per μm at 3.19 eV, and at 3.41 eV all of them do, a spread of 0.22 eV. The first polarisation lies at 38° from a and the last along b, 90° apart.", "Up to 10 eV, the mean ε₂, smoothed by 0.1 eV, has peaks of 0.93 at 4.3 eV and 6.8 at 7.0 eV.", "Sunlight (AM1.5G) offers 1.9 mA/cm² above the band gap of 2.99 eV, of which a film 500 nm thick on a mirror, with no reflection at its front, absorbs 1.2. With only the radiative loss of a perfect absorber with that gap, a film's efficiency would be 2.8%.", "The remaining notes are on the crystal's structure and ground state.", "The magnetic order is undecided, since the states that were compared may fill their orbitals differently."]}, "run_times": {"this_property": ["HSE06 single point with band energies, 2 runs (12 atoms, 24 k-points, bands at 5 k-points, spin-polarised): 2.9 to 7.0 min each on 16 vCPUs.", "PBEsol+U single point, 2 runs (12 atoms, 8 k-points, spin-polarised): 10 to 29 s each on 4 vCPUs (AMD EPYC).", "PBEsol+U search for the lowest filling of the orbitals (12 atoms, 8 k-points, spin-polarised, light settings): 18 s on 4 vCPUs (AMD EPYC).", "r²SCAN+rVV10 single point with independent-particle optics, 2 runs (12 atoms, 96 k-points, spin-polarised): 1.9 min (1 k-point for the optics, 36 empty bands) and 4.3 min (79 empty bands, k·p interpolation between the k-points) on 16 vCPUs.", "Together these used 4.4 vCPU-hours."]}}